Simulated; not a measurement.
{"reaction": "PMe2(OiPr) → PMe2 + OiPr", "what": "Loss of OiPr from isopropoxydimethylphosphine as a radical, in the gas", "ligands": {"Me": "methyl", "OiPr": "isopropoxo"}, "about": "Each species is calculated as one uncharged molecule in vacuum, in its lowest form found, whatever its form in a real solid, liquid or vapour. Molecules are chosen to fill series, and some have never been made.", "series": ["Loss of OiPr from MMe2(OiPr) as a radical, in the gas", "Loss of X from PMe2X as a radical, in the gas", "Loss of OiPr from P(OiPr)Z2 as a radical, in the gas"], "method": {"program": "The DFT code, in Gaussian basis sets, with all electrons and scalar relativity (X2C).", "structures": "Shapes, conformers and spins were searched with the learned potential OrbMol-v2. The lowest few of each spin were then relaxed in PBE0-D3(BJ), which also gave the harmonic vibrations. That used x2c-TZVPPall on C and H, and the energies' basis on other atoms.", "energies": "Single points on those structures, each with a search for lower electronic states, in x2c-TZVPPall (quadruple zeta from K on) with added diffuse functions, and with no counterpoise correction. Open shells are unrestricted, and so is a singlet where that lowers it. Each species has the spin that is lowest in ωB97M-V, which is the main method. ωB97M(2) is a double hybrid.", "CCSD(T)": "On restricted Hartree–Fock orbitals, in x2c-TZVPPall, plus MP2's change on going to x2c-QZVPPall with added diffuse functions. Hf to Hg instead have cc-pwCVTZ-PP and cc-pwCVQZ-PP, with core potentials. The valence is correlated, with any shells just under it, and the rest is frozen. It isn't extrapolated to a complete basis.", "thermal_terms": "An ideal gas at 1 bar, of rigid rotors with PBE0-D3(BJ)'s unscaled harmonic vibrations. The entropy of modes under about 100 cm⁻¹ is damped by Grimme's formula. Only one conformer counts, so entropies and free energies of floppy molecules are rough. All the methods share these terms, and the spin–orbit shift.", "charges_and_bond_orders": "Intrinsic charges and spin populations come from the DFT code's own form of intrinsic atomic orbitals, and bond orders are Wiberg–Mayer indices in similar orbitals.", "spin_orbit_coupling": "Only degenerate radicals' first-order lowering is counted, from their PBE0 orbitals, or for a free atom from the DFT code's built-in PBE atom."}, "check_against_measurements": "This reaction counts as unchecked, as the check had too few cases like it. On 36 measured main-group bond enthalpies (nearly all to H, halogens or alkyls, and none of them to Ga or In), ωB97M-V is off by a mean of 10 kJ/mol (3.1%), and passes the marks that were set beforehand.", "check_of_the_search": "Of 139 random reactions that were searched again, with 2.5 times the effort and other random starts, 0 of 263 species and 2 of 32 saddles came out over 4 kJ/mol lower. The largest fall in a barrier was 41 kJ/mol (13%). The reaction enthalpies moved by a mean of 0.1 kJ/mol (0.04%). That leaves out 1 whose repeat hadn't ended.", "products_less_reactants": {"enthalpy_at_298_K_kJ_per_mol": {"ωB97M-V": 362.6, "PBE0-D3(BJ)": 338.9, "r²SCAN-D4": 330.3, "ωB97M(2)": 367.1, "CCSD(T)": 363.3}, "agreement": "The 5 values agree on its sign. They span 37 kJ/mol, or 10% of ωB97M-V's.", "its_parts_kJ_per_mol": {"ωB97M-V electronic energy": 375.9, "spin–orbit shift": 0.0, "PBE0-D3(BJ) zero-point energy": -15.5, "heating to 298 K": 2.2}, "PBE0-D3(BJ)_entropy_at_298_K_J_per_mol_K": 184, "ωB97M-V_Gibbs_energy_at_1_bar_kJ_per_mol": {"298 K": 308, "500 K": 269, "700 K": 231}, "D3(BJ)_dispersion's_part_of_PBE0's_value_kJ_per_mol": 12.2}, "the_broken_bond_in_PBE0-D3(BJ)": {"ligand": "OiPr", "distances_Å": {"P–O": 1.653}, "bond_order": 0.82, "relaxed_force_constant_N_per_m": 398, "ligand's_intrinsic_charge_e": -0.41, "ligand's_Bader_charge_e": -0.77, "electronic_energy_to_part_the_unrelaxed_fragments_kJ_per_mol": 359, "their_relaxation_afterwards_kJ_per_mol": {"the rest": -1, "the ligand": -7}}, "ceilings_on_the_rate": {"method": "A rough ceiling, as no path was searched: the equilibrium constant, times the rate at which the two products would rejoin if every collision of hard spheres 5 Å across did so, and at most kT/h. A barrier to rejoining, a change of spin or the need to line up makes the real rate lower, perhaps by powers of ten. It's the forward rate alone, in the high-pressure limit, so a small molecule at a reactor's pressure can be far slower, and a surface far faster. The rates aren't checked against measurements, and an error of 10 kJ/mol changes one 8-fold at 300 °C. The methods share their entropies, whose error can be tenfold too, and isn't in the spread.", "200 °C": {"log10_of_the_rate_per_s": {"ωB97M-V": -20.4, "PBE0-D3(BJ)": -17.8, "r²SCAN-D4": -16.9, "ωB97M(2)": -20.9, "CCSD(T)": -20.5}, "spread_across_methods_in_powers_of_ten": 4.1, "in_ωB97M-V": {"set_by": "the products' parting", "ΔH_kJ_per_mol": 362, "log10_of_the_prefactor_of_exp(−ΔH/RT)_per_s": 19.5}}, "300 °C": {"log10_of_the_rate_per_s": {"ωB97M-V": -13.4, "PBE0-D3(BJ)": -11.3, "r²SCAN-D4": -10.5, "ωB97M(2)": -13.8, "CCSD(T)": -13.5}, "spread_across_methods_in_powers_of_ten": 3.4, "in_ωB97M-V": {"set_by": "the products' parting", "ΔH_kJ_per_mol": 361, "log10_of_the_prefactor_of_exp(−ΔH/RT)_per_s": 19.4}}, "400 °C": {"log10_of_the_rate_per_s": {"ωB97M-V": -8.5, "PBE0-D3(BJ)": -6.7, "r²SCAN-D4": -6.0, "ωB97M(2)": -8.9, "CCSD(T)": -8.6}, "spread_across_methods_in_powers_of_ten": 2.9, "in_ωB97M-V": {"set_by": "the products' parting", "ΔH_kJ_per_mol": 360, "log10_of_the_prefactor_of_exp(−ΔH/RT)_per_s": 19.4}}}, "species": [{"species": "PMe2(OiPr)", "name": "isopropoxydimethylphosphine", "formula": "C5H13OP", "spin": "singlet", "starts_relaxed": {"by the learned potential": 32, "by DFT, until clearly higher": 3}, "in_PBE0-D3(BJ)": {"bonds_to_the_centre": [{"ligand": "Me", "count": 2, "distances_Å": {"P–C": 1.828}, "bond_order": 0.97, "relaxed_force_constant_N_per_m": 296, "ligand's_intrinsic_charge_e": -0.19}, {"ligand": "OiPr", "count": 1, "distances_Å": {"P–O": 1.653}, "bond_order": 0.82, "relaxed_force_constant_N_per_m": 398, "ligand's_intrinsic_charge_e": -0.41}], "angles_degrees": {"C–P–C": [98], "C–P–O": [98, 100]}, "centre's_charge_e": {"intrinsic": 0.8, "Bader": 1.82}, "dipole_moment_D": 0.35, "highest_filled_level_eV": -6.37, "orbital_gap_eV": 6.24, "zero_point_energy_kJ_per_mol": 456.6, "entropy_at_298_K_J_per_mol_K": 409, "strongest_harmonic_infrared_bands_[cm⁻¹,km/mol]": [[741, 36], [896, 55], [1014, 152], [1157, 104], [3135, 79]], "atoms_Å": "P 0.000 0.000 0.000; C -0.145 0.592 -1.724; H -0.220 1.682 -1.722; H 0.720 0.290 -2.318; H -1.051 0.187 -2.175; C 1.651 0.696 0.384; H 2.389 0.410 -0.369; H 1.982 0.345 1.362; H 1.579 1.786 0.423; C 0.615 -2.651 1.824; C -0.134 -2.590 0.509; C -0.052 -3.885 -0.266; O 0.407 -1.568 -0.329; H 1.675 -2.847 1.645; H 0.217 -3.446 2.459; H 0.522 -1.709 2.368; H -1.186 -2.351 0.711; H -0.595 -3.803 -1.208; H 0.990 -4.125 -0.489; H -0.479 -4.705 0.314"}}, {"species": "PMe2", "name": "dimethylphosphorus", "formula": "C2H6P", "spin": "doublet", "⟨S²⟩_in_ωB97M-V": 0.753, "starts_relaxed": {"by the learned potential": 16, "by DFT, until clearly higher": 1}, "in_PBE0-D3(BJ)": {"bonds_to_the_centre": [{"ligand": "Me", "count": 2, "distances_Å": {"P–C": 1.839}, "bond_order": 1.02, "relaxed_force_constant_N_per_m": 285, "ligand's_intrinsic_charge_e": -0.17}], "angles_degrees": {"C–P–C": [98]}, "centre's_charge_e": {"intrinsic": 0.34, "Bader": 1.01}, "centre's_intrinsic_spin_population": 0.97, "dipole_moment_D": 1.52, "highest_filled_level_eV": -5.94, "orbital_gap_eV": 3.81, "zero_point_energy_kJ_per_mol": 193.1, "entropy_at_298_K_J_per_mol_K": 293, "strongest_harmonic_infrared_bands_[cm⁻¹,km/mol]": [[718, 21], [967, 27], [1459, 22], [3030, 22], [3103, 15]], "atoms_Å": "P 0.000 0.000 0.000; C 0.549 -0.385 -1.713; H -0.306 -0.633 -2.349; H 1.062 0.476 -2.142; H 1.233 -1.237 -1.720; C -0.792 -1.613 0.393; H -1.197 -1.593 1.405; H -0.068 -2.429 0.323; H -1.608 -1.826 -0.304"}}, {"species": "OiPr", "name": "isopropoxyl radical", "formula": "C3H7O", "smiles": "CC(C)[O]", "spin": "doublet", "⟨S²⟩_in_ωB97M-V": 0.754}], "run_times": ["search over shapes, conformers and spins, with the learned potential OrbMol-v2, 3 runs (9 to 20 atoms): 14 to 83 s each on 4 vCPUs (AMD EPYC).", "PBE0-D3(BJ) relaxations and vibrations, in the DFT code (20 atoms): 115 s on 8 vCPUs (AMD EPYC).", "single points in four functionals, with PBE0's charges and bond orders, in the DFT code (20 atoms): 103 s on 8 vCPUs (AMD EPYC).", "PBE0-D3(BJ) relaxations and vibrations, in the DFT code, 2 runs (9 to 11 atoms): 35 to 53 s each on 4 vCPUs (AMD EPYC).", "single points in four functionals, with PBE0's charges and bond orders, in the DFT code, 2 runs (9 to 11 atoms): 49 to 57 s each on 4 vCPUs (AMD EPYC).", "CCSD(T) in a triple-zeta basis, and MP2 in a quadruple-zeta one, in the DFT code (20 atoms): 263 s on 16 vCPUs (AMD EPYC).", "CCSD(T) in a triple-zeta basis, and MP2 in a quadruple-zeta one, in the DFT code, 2 runs (9 to 11 atoms): 36 to 95 s each on 8 vCPUs (AMD EPYC).", "PBE0-D3(BJ) single points of the two unrelaxed fragments, in the DFT code (11 atoms): 13 s on 4 vCPUs (AMD EPYC)."]}